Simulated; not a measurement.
{"formula": "Rb2Li2HfS4", "space_group": "C2/m", "property": "relaxed structure and formation energy", "method": {"name": "r²SCAN", "program": "dft", "known_error": "On compounds other than oxides and halides in our tests, it missed measured formation enthalpies by 0.06 eV per atom and volumes by 1.6% on average. Its competing phases and elements may have used any of our builds. Put on one zero, their energies agreed within 0.13 meV per atom in nine of ten, but about one magnetic run in fifty ended in another state."}, "notes": ["A learned potential took the relaxation's first steps, and DFT finished it. No distortion of lower symmetry was looked for, except any that an order of spins or orbitals brings, so the crystal may be unstable against one.", "The values with spin–orbit coupling rest on a further run, with no atom moved. All the others leave it out.", "The hull is built from a list of measured and predicted phases of these elements, in the same method. Most of those were relaxed by a learned potential and then loosely by DFT, which in a few left the potential's cell as it was.", "In our tests the cohesive energies of 22 transition metals missed by 0.4 eV per atom on average, and a compound carries its elements' errors in proportion.", "A label such as S1 counts that element's sites, in the structure's order.", "The formation energy is relative to bcc Rb, bcc Li, hcp Hf and orthorhombic S₈.", "Our list of phases has no other structure of this formula, so none was compared.", "The gap in r²SCAN is typically 20 to 30% too narrow, by our tests."], "values": {"formation_energy_eV_per_atom": -1.651, "energy_above_hull_meV_per_atom": 9, "cohesive_energy_eV_per_atom": 4.19, "band_gap_eV": 1.88, "gap_is_direct": true, "least_direct_gap_eV": 1.88, "density_g_per_cm3": 4.01, "volume_Å3_per_atom": 22.62, "magnetic_order": "none", "formation_energy_with_spin_orbit_eV_per_atom": -1.649, "band_gap_with_spin_orbit_eV": 1.87, "least_direct_gap_with_spin_orbit_eV": 1.87, "dimensions_of_bonding": 3, "is_polar": false, "nearest_neighbours_Å": {"Li–S": 2.35, "Hf–S": 2.56, "Rb–S": 3.37}, "neighbours": {"Rb": "7 S (3 at 3.37, 2 at 3.43 and 2 at 3.44 Å)", "Li": "4 S (2 at 2.35, 1 at 2.37 and 1 at 2.51 Å) [LiS₄ tetrahedron, angles 102 to 119°]", "Hf": "6 S (2 at 2.56 and 4 at 2.61 Å) [HfS₆ octahedron, angles 83 to 97°]", "S1": "3 Li (2 at 2.35 and 1 at 2.51 Å), 1 Hf at 2.56 Å and 3 Rb at 3.37 Å", "S2": "1 Li at 2.37 Å, 2 Hf at 2.61 Å and 4 Rb (2 at 3.43 and 2 at 3.44 Å)"}, "shortest_distances_of_other_pairs_Å": {"Li–Li": 2.76, "Li–Hf": 3.3, "Rb–Li": 3.61, "Rb–Rb": 3.79, "Hf–Hf": 3.9}, "lowest_mixture_of_other_formulas": [{"formula": "Rb2HfS3", "space_group": "Pnma", "share_of_atoms": 0.667, "formation_energy_eV_per_atom": -1.734, "structure_is_from": "Alexandria"}, {"formula": "Li2S", "space_group": "Fm-3m", "share_of_atoms": 0.333, "formation_energy_eV_per_atom": -1.511, "structure_is_from": "the Materials Project"}], "energy_above_that_mixture_meV_per_atom": 9}, "structure": {"cell": {"a": 14.504, "b": 3.902, "c": 7.621, "beta": 109.28}, "sites": [["Rb", "4i", 0.1378, 0, 0.5607], ["Li", "4i", 0.3199, 0, 0.0172], ["Hf", "2a", 0, 0, 0], ["S", "4i", 0.1856, 0, 0.1572], ["S", "4i", 0.4847, 0, 0.217]], "relaxed_in": "r²SCAN", "before_relaxation": {"source": "a calculated one from the Alexandria database", "space_group": "C2/m", "cell": {"a": 14.585, "b": 3.921, "c": 7.675, "beta": 109.26}, "sites": [["Rb", "4i", 0.1383, 0, 0.5613], ["Li", "4i", 0.3202, 0, 0.0181], ["Hf", "2a", 0, 0, 0], ["S", "4i", 0.1853, 0, 0.1572], ["S", "4i", 0.4851, 0, 0.216]]}}, "notes_on_the_results": {"notes": ["Through its 4 S, Li shares edges with 2 Li and 2 Hf, and corners with 2 Li (Li–S–Li 112°) and 1 Hf. Through its 6 S, Hf shares edges with 4 Li and 2 Hf, and corners with 2 Li. That count leaves out Rb.", "The relaxed crystal is itself among the listed phases, one from Alexandria.", "No moments survive from a start with parallel spins.", "The band gap is direct, at Γ. The conduction bands are as low at the zone-boundary point k = (1, 0, 0), to within 0.01 eV. Here k is in the reciprocal axes of the conventional cell."]}, "run_times": {"relaxation_and_ground_state": ["The learned potential PET-MAD, first guess at the structure, which DFT may not use (9 atoms): 19 s on 4 vCPUs (AMD EPYC).", "r²SCAN single point, 3 runs (9 atoms): from 7 s (36 k-points) to 14 s (200 k-points) on 4 vCPUs (Intel Xeon), summing to 34 s.", "r²SCAN relaxation (9 atoms, 60 k-points, 4 steps): 12 s on 4 vCPUs (AMD EPYC).", "r²SCAN single point with band energies, 2 runs (9 atoms, 60 k-points): 7 s (bands at 16 k-points) and 13 s (bands at 86 k-points) on 4 vCPUs (AMD EPYC).", "r²SCAN+SOC single point with band energies (9 atoms, 36 k-points, bands at 9 k-points): 7 s on 16 vCPUs (AMD EPYC).", "Together these used 7.5 vCPU-minutes."]}}